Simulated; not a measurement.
{"formula": "RbAuTe4", "space_group": "C2/c", "property": "electric field gradients and quadrupole couplings", "method": {"name": "r²SCAN+rVV10", "program": "dft", "known_error": "These runs use's own PAW data, which differ from the ground state's."}, "notes": ["The gradients are for atoms at rest. Vzz is the tensor's principal value of largest size. A coupling is the size of eQVzz/h, for the isotope's tabulated quadrupole moment Q (Stone, IAEA, INDC(NDS)-0833, 2021). A site's number counts its element's sites in the structure's order.", "Spin–orbit coupling is left out, which can move the gradients at and beside Au and Te. In our tests it moved some heavy elements' by next to nothing, and Bi's in Bi₂Se₃ by over half.", "The remaining notes are on the crystal's structure and ground state.", "Without spin–orbit coupling, a narrow gap in r²SCAN+rVV10 of a compound of Sb, Te, Hg or Tl can be too wide as well as too narrow."], "caution": "Some of these results are doubtful; see the notes after them.", "structure": {"cell": {"a": 11.748, "b": 7.989, "c": 10.692, "beta": 117.99}, "sites": [["Rb", "4e", 0, 0.3864, 0.25], ["Au", "4a", 0, 0, 0], ["Te", "8f", 0.159, 0.1948, 0.7186], ["Te", "8f", 0.1967, 0.0048, 0.4435]], "relaxed_in": "r²SCAN+rVV10", "starting_structure": "a calculated one from the Alexandria database"}, "values": {"sites": {"Rb": {"Vzz_1e21_V_per_m2": 3.98, "asymmetry": 0.3, "isotope": "87Rb", "quadrupole_coupling_size_MHz": 12.8, "highest_NQR_line_MHz": 6.51}, "Au": {"Vzz_1e21_V_per_m2": 28.2, "asymmetry": 0.18, "Vzz_axis": "at 87° to its shortest bond (to Te)", "isotope": "197Au", "quadrupole_coupling_size_MHz": 372, "highest_NQR_line_MHz": 187}, "Te1": {"Vzz_1e21_V_per_m2": -68.6, "asymmetry": 0.52}, "Te2": {"Vzz_1e21_V_per_m2": -66.7, "asymmetry": 0.92}}}, "ground_state": {"method": "r²SCAN+rVV10", "program": "dft", "energy_above_hull_meV_per_atom": 43, "magnetic_order": "none"}, "notes_on_the_results": {"notes": ["By Löwdin's projections in the DFT code, Au's d orbitals hold 9.58 electrons, and dxy + dx²−y² − (dxz + dyz)/2 − dz² is −0.28, with z along the axis of Vzz. These counts move charge from anions to cations, so they compare only between sites with like neighbours, and to about 0.03 electron. A positive imbalance makes Vzz more positive, but uneven p orbitals, which aren't counted, often outweigh it.", "The gradient at Au is less sure than the known error says. Those of linear gold(I) were 11 to 38% too small, and those of square-planar gold(III) up to 1.9 mm/s off, most of all where the measured one is near zero.", "Where the asymmetry is near 1, Vzz's sign and axis say little."]}, "run_times": {"this_property": ["r²SCAN+rVV10 single point with electric field gradients (12 atoms, 96 k-points): 64 s on 4 vCPUs (Intel Xeon).", "r²SCAN+rVV10 single point (12 atoms, 96 k-points): 29 s on 16 vCPUs (Intel Xeon).", "Together these used 12 vCPU-minutes."]}}